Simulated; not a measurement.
{"formula": "Y3Pd2AuIn3", "space_group": "P-62m", "property": "Bader charges", "method": {"name": "r²SCAN, with Bader's analysis of the density", "program": "our DFT code", "known_error": "In our tests on over 100 crystals, our DFT code's and VASP's mean charges of an element differed by 0.01 e in the median, and by about 0.3 e at most, in perchlorates, where our DFT code's match a calculation with all the electrons."}, "notes": ["A Bader charge is not an oxidation state: in a salt it's usually smaller, and in an alloy it also counts how the atoms share the space.", "Our own script averages the atoms' charges, and gives any maximum of the density on a bond between two like atoms of a non-metal or metalloid to those atoms.", "Electrons between the atoms, as in an electride, count as an atom's unless the density has a maximum there.", "The values leave out spin–orbit coupling."], "structure": {"cell": {"a": 7.784, "c": 3.794}, "sites": [["Y", "3f", 0.4046, 0, 0], ["Pd", "2d", "1/3", "2/3", 0.5], ["Au", "1a", 0, 0, 0], ["In", "3g", 0.7301, 0, 0.5]], "relaxed_in": "r²SCAN", "starting_structure": "a calculated one from the Open Quantum Materials Database"}, "values": {"mean_charges_e": {"Y": 1.69, "Pd": -1.54, "Au": -1.37, "In": -0.21}, "mean_basin_volumes_Å3": {"Y": 16.0, "Pd": 26.8, "Au": 25.9, "In": 23.8}}, "ground_state": {"method": "r²SCAN", "program": "our DFT code", "energy_above_hull_meV_per_atom": 32, "magnetic_order": "none"}, "run_times": {"this_property": ["Our DFT code, r²SCAN single point with Bader charges (9 atoms, 637 k-points): 38 s on 4 vCPUs (AMD EPYC)."]}}